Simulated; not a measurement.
{"formula": "YScIn", "space_group": "I4mm", "property": "magnetic ground state among collinear orders", "method": {"name": "r²SCAN", "program": "dft", "known_error": "On metals with no moment on V to Ni or in an f shell in our tests, it told rightly whether a magnet has a net moment or is an antiferromagnet in 4 of 7, gave moments to 7 of 18 that have no magnetic order, and made weak magnets' moments several times too large. Its competing phases and elements may have used any of our builds. Put on one zero, their energies agreed within 0.13 meV per atom in nine of ten, but about one magnetic run in fifty ended in another state."}, "notes": ["The moments are spins alone, and a site's is that within a sphere whose radius is about 0.4 of its atom's shortest bond.", "r²SCAN can give a metal moments that are too large, or that the real one lacks, and can choose the wrong order."], "caution": "Some of these results are doubtful; see the notes after them.", "values": {"magnetic_order": "antiferromagnetic", "kind_of_order_is_decided_in_this_method": true, "net_moment_μB_per_formula_unit": 0.0, "site_moments_μB": {"Y": [0.35, -0.35], "Sc": [0.46, -0.46]}, "list_of_orders": [{"order": "the ground state's order (spins opposed in none of the Sc–Y pairs at 3.40 Å and all at 3.80 Å)", "energy_meV_per_magnetic_atom": -3.8}, {"order": "parallel spins", "energy_meV_per_magnetic_atom": 0}, {"order": "spins opposed in 1/4 of the Sc–Y pairs at 3.40 Å and half at 3.80 Å (0.2 to 0.4 μB on Sc)", "energy_meV_per_magnetic_atom": 7.8}, {"order": "spins opposed in half of the Sc–Y pairs at 3.40 Å and none at 3.80 Å (0.2 μB on Y and 0.2 μB on Sc)", "energy_meV_per_magnetic_atom": 26}]}, "structure": {"cell": {"a": 3.645, "c": 11.801}, "sites": [["Y", "2a", 0, 0, 0], ["Sc", "2a", 0, 0, 0.3104], ["In", "2a", 0, 0, 0.6718]], "relaxed_in": "r²SCAN", "starting_structure": "a calculated one from the Alexandria database"}, "ground_state": {"method": "r²SCAN", "program": "dft", "energy_above_hull_meV_per_atom": 99}, "notes_on_the_results": {"notes": ["By their coarse meshes of k-points, the list's energies can be several meV off.", "The crystal's relaxation moved far from the starting structure.", "Another structure of this formula, one from Alexandria in space group P6_3/mmc, lies 81 meV per atom below the crystal.", "Spins are parallel out to 3.64 Å, and opposed in all of the Sc–Y pairs at 3.66 Å and in none of the Sc–Sc pairs at 5.15 Å. The spins form (001) layers 2.2 to 3.7 Å apart, two up and two down.", "This is the lowest state found from 16 collinear starts. The list's distances and energies, per Y or Sc atom, are from rougher runs with fewer k-points, on the structure relaxed from parallel spins. With the two compared states relaxed and with the full k-points, this state lies 6.3 meV per Y or Sc atom below parallel spins. The list leaves out the state without moments, which lies at +69."]}}